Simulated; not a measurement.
{"formula": "HfAgZn11", "space_group": "C2/m", "property": "plasma frequency and Fermi velocity", "method": {"name": "r²SCAN", "program": "The DFT code and BoltzTraP2 26.3.1", "known_error": "In our tests on 28 metals, its plasma frequencies missed the measured ones by 13% in the median and were mostly too high, most of all in the magnets Fe and FeSn, at 1.7 and 2.6 times the measured."}, "notes": ["BoltzTraP2 interpolated the bands from 2390 irreducible k-points. The sums over the Fermi surface are at 300 K, without spin–orbit coupling. The plasma frequency is Drude's, unscreened. All electrons are taken to have one mean free path λ, which isn't calculated. Correlations that make electrons heavier are left out."], "values": {"plasma_frequency_eV": 5.19, "rms_fermi_velocity_1e5_m_per_s": 8.61, "resistivity_times_mean_free_path_1e-16_ohm_m2": 16.8, "lowest_plasma_frequency_eV": 4.4, "highest_plasma_frequency_eV": 6.24, "resistivity_times_mean_free_path_along_best_axis_1e-16_ohm_m2": 11.7, "resistivity_times_mean_free_path_along_worst_axis_1e-16_ohm_m2": 23.1}, "structure": {"cell": {"a": 5.156, "b": 12.163, "c": 6.678, "beta": 112.84}, "sites": [["Hf", "2a", 0, 0, 0], ["Ag", "2d", 0, 0.5, 0.5], ["Zn", "2c", 0, 0, 0.5], ["Zn", "4e", 0.25, 0.25, 0], ["Zn", "8j", 0.1118, 0.3936, 0.2083], ["Zn", "8j", 0.1684, 0.1774, 0.3479]], "relaxed_in": "r²SCAN", "starting_structure": "a calculated one from the Alexandria database"}, "ground_state": {"method": "r²SCAN", "program": "dft", "energy_above_hull_meV_per_atom": 31, "magnetic_order": "none"}, "notes_on_the_results": {"notes": ["The plasma frequency is 6.24 eV at 7° from a, 4.74 at 7° from the normal to the ab plane and 4.40 along b, with a root mean square of 5.19. On their own k-mesh, these sums have 0.21 states per eV and atom at the Fermi level.", "The resistivity times λ is 11.7 × 10⁻¹⁶ Ω m² at 6° from a, 20.0 at 6° from the normal to the ab plane and 23.1 along b, with a harmonic mean of 16.8."]}, "run_times": {"this_property": ["r²SCAN single point with band energies, 8 runs (13 atoms, 240 k-points): from 13 s (bands at 320 k-points) to 69 s (bands at 1,195 k-points) on 16 vCPUs, summing to 4.3 min.", "BoltzTraP2, band interpolation and Boltzmann transport, 4 runs (13 atoms, 5 bands): from 5 s (124 irreducible k-points) to 18 s (2,390 irreducible k-points) on 4 vCPUs (AMD EPYC), summing to 36 s.", "Together these used 71 vCPU-minutes."]}}